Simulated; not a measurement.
{"material": "I4/mmm In(001) on Fm-3m PbS(100)", "family": "metals on semiconductors and insulators", "design": {"substrate": "PbS", "film": "In", "fit": 1}, "method": "One abrupt interface between two stoichiometric slabs in vacuum, at 0 K, with the film strained to the substrate. Indices are on the axes of each space group's standard setting. Each crystal was relaxed beforehand in r²SCAN+rVV10 in VASP. The learned potential PET-MAD ranked its faces and endings, and with D3 chose the arrangement, and but for magnetic metals and some other magnets set the film's thinning and inner displacements and each slab's far face, which DFT holds as they are. r²SCAN+rVV10 in our DFT code (PAW, 480 eV, dipole correction) relaxed up to 6 Å on each side of the interface, and the same atoms of each slab alone, for up to three pairs of endings. The values are those of the pair with the highest work of separation less the cost of its two cuts, which is the potential's less what the bare slabs gain in DFT. Band edges are those of the unstrained bulk crystals in HSE06, plus any spin–orbit shift, lined up by the atoms' potentials in each slab's middle, and followed to the interface along any field there. The spin–orbit shifts of PbS are HSE06's own, on that build. They're how far the whole zone's edges move, against the mean potential, when the coupling is turned on.", "check_against_measurements": {"summary": "The barriers were compared with published measurements on 249 pairs, whatever face was measured and with a pair's two barriers related by its measured gap, and were 0.45 eV off for electrons and 0.53 for holes (root mean square), with the largest misses on wide gaps. Their differences between two substrates under one metal beat predicting none, though for electrons only narrowly without the gaps of over 5 eV, but those between two metals on one substrate didn't: they were 0.44 eV off against 0.38, though 70% of those measured at 0.2 eV or more had the right sign. The works were compared with those of 62 pairs, mostly from liquid drops on ceramics or glass and then raised by 28% (the median by which the solid metals' calculated surface energies exceed their liquids' measured surface tensions), and were 0.76 J/m² too high on average, most of all on nitrides, SiC and diamond, and their differences were worse than predicting none (1.04 against 0.54 J/m²). The dipole is unchecked. Where two metals' barriers were calculated to differ by 0.65 eV or more, the measured difference was typically a third of that, so a ranking of metals is the calculation's, and may not hold in real contacts. The 25 electron barriers that were calculated at 0.6 eV or less, with 1.5 eV or more for holes, were 0.5 eV too low on average. About a fifth of the library was added after this comparison: most of its magnets, ordered alloys and semimetals, every crystal of over 24 atoms, and those with Pr, Nd or a noble gas. Eleven electron barriers with those metals, seven of them Cr's, were then 0.77 eV off, or 0.43 without Cr on BN, which was 2.2 eV too low. Three more were stopped unfinished.", "properties": {"electron barrier": {"bar": "missed, with an error in a change of substrate of 0.63 eV, against a bar of 0.40 and 1.31 for predicting no change", "least_change_taken_as_resolved": "0.65 eV"}, "hole barrier": {"bar": "missed, with an error in a change of substrate of 0.80 eV, against a bar of 0.40 and 1.71 for predicting no change", "least_change_taken_as_resolved": "0.8 eV"}}, "failed": {"a barrier's change between two metals on one substrate": "an error of 0.44 eV, against a bar of 0.40 and 0.38 for predicting no change", "work of separation": "an error in a change of 1.04 J/m², against a bar of 0.45 and 0.54 for predicting no change"}}, "known_limit": "Against measurements of liquid metals on crystals with a gap, this method's works of separation did worse than predicting no change. They are those of ideal, clean faces, and can be many times the measured ones, above all on diamond, SiC and nitrides. Our DFT code often warns that a k-mesh, which is shifted off Γ, lacks the crystal's symmetry. For 107 bulk crystals with that warning, the HSE06 gaps were within 0.1 eV of VASP's. Its effect on the slabs is untested.", "warnings": ["Nothing tests how far the two crystals would react in time, or whether this interface could be grown. Other faces, endings or oxygen contents can give very different values."], "caution": "Some of these results are doubtful; see the notes after them.", "substrate": {"formula": "PbS", "space_group": "Fm-3m", "lattice_lengths_A": [5.944, 5.944, 5.944], "face": "(100)", "cells_in_the_ending": 1, "outer_planes_before_relaxing": "PbS, PbS at 3.0 Å", "on_the_relaxed_bare_face": "each element's outermost atom lies at a depth of 0.0 Å for Pb and 0.0 Å for S", "hse06_gap_eV": 0.3, "r2scan_rvv10_gap_without_spin_orbit_coupling_eV": 0.59, "spin_orbit_coupling_included": true, "bare_ionisation_energy_eV": 4.4, "bare_electron_affinity_eV": 4.1}, "film": {"formula": "In", "space_group": "I4/mmm", "lattice_lengths_A": null, "face": "(001)", "cells_in_the_ending": 1, "outer_planes_before_relaxing": "In, In at 2.4 Å", "note": "The lattice lengths are the unstrained crystal's, and the bare levels the strained film's.", "bare_work_function_eV": 4.13}, "fit": null, "values": {"electron_barrier_eV": null, "hole_barrier_eV": null, "work_of_separation_J_per_m2": 0.55, "shortest_distance_across_A": 2.74, "interface_dipole_eV": null}, "standard_errors": {"electron_barrier_eV": null, "hole_barrier_eV": null, "interface_dipole_eV": null}, "definitions": {"electron_barrier_eV": "The substrate's conduction edge less the Fermi level.", "hole_barrier_eV": "The Fermi level less the substrate's valence edge.", "work_of_separation_J_per_m2": "The energy to part the interface into two relaxed slabs, with the film still strained.", "shortest_distance_across_A": "The shortest distance between an atom of the substrate and one of the film.", "interface_dipole_eV": "How far joining raises the film's levels against the substrate's, from where a common vacuum level puts them.", "standard_errors": "Rough allowances for tied endings, a field in a slab, charge in r²SCAN's bands or a semimetal's gap on the k-mesh. They aren't statistical, and leave out the method's own error."}, "search": ["the learned potential PET-MAD, with D3's dispersion, relaxed 32 placings, and has a work of separation of 0.51 J/m² for this one", "PbS ends, before relaxing and in one cell of its face, in PbS, PbS at 3.0 Å"], "other_endings": [], "bonding": "shortest distance across 2.74 Å (In–S, the film's atom first); contacts within 1.17 times their covalent radii and 0.7 Å of both atoms' shortest: In–S 4.5 per nm² at 2.74–2.76 Å, In–Pb 1.1 per nm² at 3.37 Å", "structure": {"cell_A": [[4.203, 8.407, 0.0], [-8.407, 4.203, 0.0], [0.0, 0.0, 48.0]], "symbols": "Pb S Pb S Pb S Pb S Pb S Pb S Pb S Pb S Pb S Pb S Pb S Pb S Pb S Pb S Pb S Pb S Pb S Pb S Pb S Pb S Pb S Pb S Pb S Pb S Pb S Pb S Pb S Pb S Pb S Pb S Pb S Pb S Pb S Pb S Pb S Pb S Pb S Pb S Pb S Pb S In In In In In In In In In In In In In In In In In In In In In In In In In In In In In In In In In In In In In In In In", "substrate_atoms": 80, "positions_from_the_learned_potential_A": [[-2.1, 6.31, 7.42], [-4.2, 4.21, 7.47], [-4.2, 4.2, 10.24], [-2.1, 6.3, 10.2], [-2.1, 6.3, 13.35], [-4.2, 4.2, 13.35], [-4.2, 4.2, 16.32], [-2.1, 6.3, 16.32], [-2.1, 6.3, 19.3], [-4.2, 4.2, 19.3], [-4.2, 4.2, 22.27], [-2.1, 6.3, 22.27], [-2.12, 6.29, 25.28], [-4.2, 4.2, 25.31], [-4.25, 4.24, 28.26], [-2.09, 6.3, 28.18], [-2.1, 10.51, 7.42], [-4.2, 8.41, 7.47], [-4.2, 8.4, 10.24], [-2.1, 10.51, 10.2], [-2.1, 10.51, 13.35], [-4.2, 8.41, 13.35], [-4.2, 8.41, 16.32], [-2.1, 10.51, 16.32], [-2.1, 10.51, 19.3], [-4.2, 8.41, 19.3], [-4.2, 8.41, 22.27], [-2.1, 10.51, 22.27], [-2.13, 10.52, 25.28], [-4.2, 8.42, 25.31], [-4.23, 8.37, 28.26], [-2.11, 10.51, 28.18], [-6.3, 6.31, 7.42], [-8.4, 4.21, 7.47], [-4.2, 12.61, 10.24], [-6.3, 6.3, 10.2], [-6.3, 6.3, 13.35], [0.0, 0.0, 13.35], [0.0, 0.0, 16.32], [-6.3, 6.3, 16.32], [-6.3, 6.3, 19.3], [0.0, 0.0, 19.3], [0.0, 0.0, 22.27], [-6.3, 6.3, 22.27], [-6.31, 6.31, 25.27], [-4.2, 12.6, 25.31], [0.02, 0.05, 28.26], [-6.3, 6.31, 28.09], [2.11, 6.31, 7.42], [0.01, 4.21, 7.47], [0.0, 4.2, 10.24], [2.11, 6.3, 10.2], [2.1, 6.3, 13.35], [0.0, 4.2, 13.35], [0.0, 4.2, 16.32], [2.1, 6.3, 16.32], [2.1, 6.3, 19.3], [0.0, 4.2, 19.3], [0.0, 4.2, 22.27], [2.1, 6.3, 22.27], [2.12, 6.3, 25.28], [-0.0, 4.21, 25.3], [0.05, 4.19, 28.26], [2.1, 6.31, 28.17], [-2.1, 2.1, 7.42], [0.01, 8.41, 7.47], [0.0, 8.4, 10.24], [-2.1, 2.1, 10.2], [-2.1, 2.1, 13.35], [0.0, 8.41, 13.35], [0.0, 8.41, 16.32], [-2.1, 2.1, 16.32], [-2.1, 2.1, 19.3], [0.0, 8.41, 19.3], [0.0, 8.41, 22.27], [-2.1, 2.1, 22.27], [-2.09, 2.12, 25.28], [0.0, 8.41, 25.31], [-0.0, 8.41, 28.12], [-2.11, 2.11, 28.18], [-7.32, 4.31, 40.58], [-5.22, 3.26, 38.24], [-7.32, 4.32, 35.91], [-5.23, 3.14, 33.58], [-7.47, 4.29, 31.39], [-5.22, 8.52, 40.58], [-3.11, 7.46, 38.24], [-5.22, 8.52, 35.91], [-3.06, 7.45, 33.58], [-5.1, 8.42, 31.4], [-2.06, 9.57, 40.58], [0.04, 8.51, 38.24], [-2.06, 9.57, 35.91], [0.03, 8.48, 33.54], [-1.88, 9.75, 30.99], [-3.11, 2.21, 40.58], [-1.01, 1.16, 38.24], [-3.12, 2.21, 35.91], [-1.09, 1.12, 33.56], [-2.87, 1.95, 30.97], [-4.17, 5.36, 40.58], [-2.06, 4.31, 38.24], [-4.17, 5.37, 35.91], [-2.11, 4.29, 33.56], [-4.26, 5.17, 31.4], [-1.01, 6.42, 40.58], [1.09, 5.36, 38.24], [-1.01, 6.42, 35.91], [1.06, 5.4, 33.59], [-1.32, 6.53, 30.98], [2.14, 7.47, 40.58], [-4.17, 10.61, 38.24], [2.14, 7.47, 35.91], [-4.2, 10.58, 33.54], [1.91, 7.13, 30.99], [0.04, 3.26, 40.58], [-6.27, 6.41, 38.24], [0.04, 3.26, 35.91], [-6.3, 6.38, 33.59], [0.02, 3.4, 31.41]], "relaxed_positions_A": [[-2.1, 6.31, 7.42], [-4.2, 4.21, 7.47], [-4.2, 4.2, 10.24], [-2.1, 6.3, 10.2], [-2.1, 6.3, 13.35], [-4.2, 4.2, 13.35], [-4.2, 4.2, 16.32], [-2.1, 6.3, 16.32], [-2.1, 6.3, 19.3], [-4.2, 4.2, 19.3], [-4.2, 4.2, 22.27], [-2.1, 6.3, 22.27], [-2.09, 6.3, 25.25], [-4.2, 4.21, 25.3], [-4.27, 4.25, 28.21], [-2.09, 6.31, 28.2], [-2.1, 10.51, 7.42], [-4.2, 8.41, 7.47], [-4.2, 8.4, 10.24], [-2.1, 10.51, 10.2], [-2.1, 10.51, 13.35], [-4.2, 8.41, 13.35], [-4.2, 8.41, 16.32], [-2.1, 10.51, 16.32], [-2.1, 10.51, 19.3], [-4.2, 8.41, 19.3], [-4.2, 8.41, 22.27], [-2.1, 10.51, 22.27], [-2.11, 10.5, 25.25], [-4.2, 8.41, 25.31], [-4.24, 8.36, 28.23], [-2.11, 10.52, 28.17], [-6.3, 6.31, 7.42], [-8.4, 4.21, 7.47], [-4.2, 12.61, 10.24], [-6.3, 6.3, 10.2], [-6.3, 6.3, 13.35], [0.0, 0.0, 13.35], [0.0, 0.0, 16.32], [-6.3, 6.3, 16.32], [-6.3, 6.3, 19.3], [0.0, 0.0, 19.3], [0.0, 0.0, 22.27], [-6.3, 6.3, 22.27], [-6.31, 6.31, 25.27], [-4.2, 12.61, 25.3], [0.02, 0.07, 28.24], [-6.3, 6.31, 28.13], [2.11, 6.31, 7.42], [0.01, 4.21, 7.47], [0.0, 4.2, 10.24], [2.11, 6.3, 10.2], [2.1, 6.3, 13.35], [0.0, 4.2, 13.35], [0.0, 4.2, 16.32], [2.1, 6.3, 16.32], [2.1, 6.3, 19.3], [0.0, 4.2, 19.3], [0.0, 4.2, 22.27], [2.1, 6.3, 22.27], [2.11, 6.32, 25.25], [-0.0, 4.21, 25.29], [0.06, 4.19, 28.23], [2.11, 6.31, 28.17], [-2.1, 2.1, 7.42], [0.01, 8.41, 7.47], [0.0, 8.4, 10.24], [-2.1, 2.1, 10.2], [-2.1, 2.1, 13.35], [0.0, 8.41, 13.35], [0.0, 8.41, 16.32], [-2.1, 2.1, 16.32], [-2.1, 2.1, 19.3], [0.0, 8.41, 19.3], [0.0, 8.41, 22.27], [-2.1, 2.1, 22.27], [-2.11, 2.11, 25.24], [0.0, 8.41, 25.31], [-0.0, 8.42, 28.28], [-2.09, 2.12, 28.15], [-7.14, 4.39, 40.76], [-5.04, 3.34, 38.42], [-7.14, 4.39, 36.08], [-4.88, 2.52, 33.64], [-8.03, 4.76, 31.6], [-5.04, 8.59, 40.76], [-2.94, 7.54, 38.42], [-5.04, 8.6, 36.08], [-2.6, 7.66, 33.83], [-4.61, 8.0, 31.59], [-1.89, 9.64, 40.76], [0.21, 8.59, 38.42], [-1.89, 9.65, 36.08], [-0.1, 8.39, 31.68], [-2.42, 10.37, 30.89], [-2.94, 2.29, 40.76], [-0.84, 1.23, 38.42], [-2.94, 2.29, 36.08], [-1.96, 0.77, 33.58], [-2.37, 2.46, 30.85], [-3.99, 5.44, 40.76], [-1.89, 4.39, 38.42], [-3.99, 5.44, 36.08], [-2.01, 4.26, 33.8], [-4.75, 4.71, 31.56], [-0.84, 6.49, 40.76], [1.26, 5.44, 38.42], [-0.84, 6.49, 36.08], [1.01, 5.76, 33.81], [-1.94, 6.01, 30.95], [2.31, 7.54, 40.76], [-3.99, 10.69, 38.42], [2.31, 7.54, 36.08], [-4.06, 10.75, 33.81], [2.36, 6.55, 30.91], [0.21, 3.34, 40.76], [-6.09, 6.49, 38.42], [0.21, 3.34, 36.08], [-6.25, 6.39, 33.87], [0.47, 3.8, 31.55]], "largest_force_eV_per_A": 0.05}, "notes_on_the_results": {"warnings": ["Spin–orbit coupling may close or invert PbS's gap, so its edges may be out by a few tenths of an eV.", "The Fermi level has reached r²SCAN's own conduction band, whose carriers hold it back, so the barriers are less sure. The edges are read just behind the relaxed atoms.", "The joined cell has rearranged, moving an atom of In in In by 2.1 Å, and another search could end elsewhere.", "The calculated cell of In differs in shape from its measured one by over 5%, so the fit and the strains may not be the real crystal's.", "In the joined cell, through much of the slab of In, some distances between neighbours have changed by about 0.6 Å beyond any strain, so it may no longer have the structure that is named.", "The comparison with measurements had no search of the whole zone, and took every spin–orbit shift from r²SCAN, so it doesn't test how the edges of PbS are found here."], "why_null": "Values of lattice_lengths_A, electron_barrier_eV, hole_barrier_eV, interface_dipole_eV and fit that aren't known to be sound are left out."}, "run_times": ["structure search with the learned potential PET-MAD and D3 (120 atoms): 125 s on 16 vCPUs (Intel Xeon).", "r²SCAN+rVV10 potentials and edges of a bulk crystal in our DFT code (2 atoms): 5 s on 16 vCPUs (AMD EPYC).", "HSE06 band edges of a bulk crystal in our DFT code (2 atoms): 8 s on 16 vCPUs (AMD EPYC).", "r²SCAN+rVV10 relaxation of a slab in our DFT code, 3 runs (40 to 120 atoms): 20 to 807 s each on 16 vCPUs (AMD EPYC).", "r²SCAN+rVV10 single point of a slab in our DFT code (120 atoms): 240 s on 60 vCPUs (AMD EPYC).", "r²SCAN+rVV10 single point of a slab in our DFT code, 2 runs (40 to 80 atoms): 16 to 59 s each on 16 vCPUs (AMD EPYC).", "HSE06 band edges of PbS, at listed points and over the zone, in our DFT code (2 atoms): 9 s on 16 vCPUs (AMD EPYC).", "HSE06 band edges of PbS over the zone, without and with spin–orbit coupling, each started from r²SCAN, in our DFT code (2 atoms): 54 s on 16 vCPUs (Intel Xeon)."]}